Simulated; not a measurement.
{"formula": "AgBSe2", "space_group": "Cc", "property": "electric field gradients and quadrupole couplings", "method": {"name": "r²SCAN", "program": "dft", "known_error": "In our tests on 74 crystals, 83 quadrupole couplings of various elements lay typically 10% from the measured ones, and within 25% four times in five, though small ones can be far off."}, "notes": ["The gradients are for atoms at rest. Vzz is the tensor's principal value of largest size. A coupling is the size of eQVzz/h, for the isotope's tabulated quadrupole moment Q (Stone, IAEA, INDC(NDS)-0833, 2021). A site's number counts its element's sites in the structure's order.", "The remaining notes are on the crystal's structure and ground state.", "r²SCAN puts Cu's and Ag's filled d levels too high, so such a compound's gap is typically 0.6 to 1.1 eV too narrow, and can close."], "caution": "Some of these results are doubtful; see the notes after them.", "structure": {"cell": {"a": 4.51, "b": 14.973, "c": 5.925, "beta": 111.3}, "sites": [["Ag", "4a", 0, 0.2028, 0], ["B", "4a", 0.1437, 0.4467, 0.8768], ["Se", "4a", 0.1221, 0.3292, 0.74], ["Se", "4a", 0.1384, 0.4398, 0.2107]], "relaxed_in": "r²SCAN", "starting_structure": "a calculated one from the Alexandria database"}, "values": {"sites": {"Ag": {"Vzz_1e21_V_per_m2": -7.83, "asymmetry": 0.87}, "B": {"Vzz_1e21_V_per_m2": 2.14, "asymmetry": 0.23, "Vzz_axis": "at 88° to its shortest bond (to Se)", "isotope": "11B", "quadrupole_coupling_size_MHz": 2.1, "highest_NQR_line_MHz": 1.06}, "Se1": {"Vzz_1e21_V_per_m2": -19.5, "asymmetry": 0.78}, "Se2": {"Vzz_1e21_V_per_m2": 22.5, "asymmetry": 0.62}}}, "ground_state": {"method": "r²SCAN", "program": "dft", "energy_above_hull_meV_per_atom": 73, "magnetic_order": "none"}, "notes_on_the_results": {"notes": ["By Löwdin's projections, B's p orbital along the axis of Vzz holds 0.63 electrons, and the two across it 0.83 each on average. These counts move charge from anions to cations, so they compare only between sites with like neighbours, and to about 0.03 electron. In our tests such counts followed large changes of a gradient, but not always those of about 10%.", "Where the asymmetry is near 1, Vzz's sign and axis say little.", "The remaining notes are on the crystal's structure and ground state.", "Another structure of this formula, one built by analogy with a form of CuBSe₂, in space group I-42d, lies 19 meV per atom below the crystal."]}, "run_times": {"this_property": ["r²SCAN single point with electric field gradients (8 atoms, 240 k-points): 14 s on 4 vCPUs (AMD EPYC).", "r²SCAN single point (8 atoms, 240 k-points): 18 s on 4 vCPUs (AMD EPYC).", "Together these used 2.1 vCPU-minutes."]}}